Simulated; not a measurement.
{"material": "amorphous Ga₀.₇Ti₀.₃O₁N₀.₄₃ on monolayer MoS₂", "family": "amorphous insulators on monolayer channels", "design": {"channel": "MoS2", "host": "Ga", "guest": "Ti", "share": 0.3, "nitrogen": 0.3}, "what": "one cell of amorphous Ga₀.₇Ti₀.₃O₁N₀.₄₃", "formula": "Ga35Ti15N21O51", "method": "Quenched from the melt with the learned potential PET-MAD, which also gave the vibrations, and relaxed with its cell in r²SCAN (our DFT code). The gap with vibrations is from one snapshot, so its difference from the gap at rest is noisy. A gap is at Γ. It passes over one filled level for every 20 anions, and up to as many empty ones that are spread over fewer than ten atoms. The optical permittivity is from r²SCAN in VASP.", "check_against_measurements": {"summary": "This method failed its check, against 20 barriers for holes by photoemission on MoS₂ and WS₂ of one or more layers. A change of insulator was 1.31 eV off (root mean square), where 0.5 was allowed and predicting no change gives 1.28. The values were 1.0 eV off, and the worst, one each of TiO₂ and ZnO, 2.5 eV. Three changes of channel on silica were 0.95 eV off, against 0.57. Six conduction edges by internal photoemission were from 0.4 eV too low to 1.4 eV too high. These figures are from before hydrogen was tethered to the anions in the melt. The channel's gap, which the barrier for electrons subtracts, is unchecked, as are the density, the permittivity and the bonds.", "properties": {}}, "caveats": ["By our own rule, a cell is partly crystallised if its cations' strongest Bragg peak is over half a perfect crystal's. Glassy ones have 0.15 to 0.4 of it, and some lie between.", "The hybrid's gaps of these glasses can miss those of real films by about 2 eV either way. Silica's is 9.9 eV against a measured 8.9 (Afanas'ev and Stesmans, 2000)."], "quench_ps": 15.0, "partly_crystallised": false, "density_g_cm3": 4.449, "optical_permittivity_zz": 4.407, "gap_ev": {"r2scan": 2.615, "hse06": 3.532, "dielectric_dependent_pbe0": 4.075, "dielectric_dependent_pbe0_with_vibrations": 3.961}, "cations": {"Ga": {"anions_around": 4.086, "median_bond_angstrom": 1.9}, "Ti": {"anions_around": 5.067, "median_bond_angstrom": 1.938}}, "largest_force_left_ev_angstrom": 0.028, "structure_from_learned_potential": {"lattice_angstrom": [[11.703, 0.0, 0.0], [0.0, 11.703, 0.0], [0.0, 0.0, 11.703]], "sites_fractional": [["Ga", 0.2949, 0.3124, 0.7372], ["O", 0.8991, 0.2605, 0.1111], ["O", 0.33, 0.0211, 0.0136], ["O", 0.1144, 0.5875, 0.3005], ["Ga", 0.3268, 0.9407, 0.678], ["Ga", 0.1935, 0.5524, 0.0146], ["O", 0.1655, 0.4147, 0.9286], ["Ti", 0.8948, 0.9229, 0.4884], ["Ga", 0.6533, 0.4664, 0.9778], ["Ga", 0.4974, 0.2564, 0.5463], ["Ti", 0.726, 0.6982, 0.0774], ["O", 0.9381, 0.4222, 0.8571], ["N", 0.1661, 0.9861, 0.6744], ["O", 0.7572, 0.0462, 0.9608], ["O", 0.7089, 0.8565, 0.1476], ["Ga", 0.0939, 0.1398, 0.6849], ["Ga", 0.2284, 0.2845, 0.4722], ["N", 0.1644, 0.0341, 0.1823], ["Ga", 0.2207, 0.7641, 0.8334], ["Ga", 0.4435, 0.3201, 0.9827], ["N", 0.0416, 0.6179, 0.0272], ["Ti", 0.0219, 0.9155, 0.7511], ["N", 0.5595, 0.1232, 0.4857], ["N", 0.3281, 0.5916, 0.4796], ["N", 0.1186, 0.8813, 0.9153], ["O", 0.0099, 0.5076, 0.6469], ["O", 0.133, 0.3192, 0.2478], ["Ti", 0.0056, 0.68, 0.6353], ["O", 0.5025, 0.4609, 0.0283], ["N", 0.0407, 0.9726, 0.4175], ["Ti", 0.8251, 0.396, 0.1357], ["O", 0.5538, 0.2912, 0.6894], ["O", 0.9551, 0.8398, 0.6111], ["Ga", 0.1991, 0.263, 0.9694], ["O", 0.6954, 0.1077, 0.1783], ["O", 0.9544, 0.4679, 0.2065], ["O", 0.5932, 0.6504, 0.1333], ["O", 0.6855, 0.0758, 0.7136], ["O", 0.8764, 0.6459, 0.8063], ["Ga", 0.9914, 0.1351, 0.4349], ["Ti", 0.7702, 0.7575, 0.8112], ["O", 0.7099, 0.9215, 0.5367], ["N", 0.091, 0.1521, 0.9956], ["Ti", 0.0208, 0.1391, 0.1371], ["Ga", 0.4164, 0.472, 0.41], ["Ga", 0.9138, 0.5623, 0.9367], ["Ti", 0.4555, 0.0265, 0.4017], ["Ga", 0.8017, 0.3751, 0.7857], ["Ga", 0.4072, 0.0867, 0.8912], ["Ti", 0.8034, 0.6681, 0.3807], ["N", 0.1272, 0.1676, 0.5128], ["O", 0.5417, 0.3941, 0.4839], ["O", 0.3036, 0.207, 0.8578], ["O", 0.1234, 0.6777, 0.5419], ["Ga", 0.6978, 0.8645, 0.3024], ["O", 0.8898, 0.6384, 0.516], ["N", 0.5126, 0.4818, 0.2797], ["Ga", 0.6188, 0.1978, 0.7965], ["Ga", 0.8017, 0.1956, 0.2415], ["O", 0.4313, 0.0288, 0.7518], ["O", 0.6751, 0.7282, 0.9334], ["O", 0.2297, 0.4924, 0.7114], ["O", 0.9365, 0.0114, 0.1299], ["Ga", 0.6388, 0.7772, 0.5467], ["Ga", 0.5462, 0.4466, 0.7377], ["O", 0.8494, 0.8952, 0.8056], ["Ga", 0.9996, 0.6318, 0.1887], ["Ga", 0.824, 0.0666, 0.8139], ["N", 0.8433, 0.8425, 0.3705], ["O", 0.8718, 0.797, 0.0115], ["O", 0.7713, 0.2278, 0.8351], ["O", 0.3348, 0.9895, 0.5036], ["Ti", 0.8781, 0.469, 0.5338], ["O", 0.4568, 0.5706, 0.6967], ["Ti", 0.0819, 0.4231, 0.7763], ["O", 0.4038, 0.4003, 0.8305], ["Ga", 0.6734, 0.1675, 0.0321], ["Ga", 0.284, 0.3597, 0.2082], ["N", 0.3237, 0.2613, 0.087], ["Ti", 0.0576, 0.4298, 0.3249], ["Ti", 0.6953, 0.0696, 0.5582], ["O", 0.1545, 0.4235, 0.4642], ["O", 0.0758, 0.7354, 0.7628], ["Ga", 0.1655, 0.0049, 0.0057], ["O", 0.3352, 0.3368, 0.36], ["Ga", 0.3472, 0.5549, 0.8138], ["Ga", 0.3118, 0.1059, 0.1538], ["O", 0.4823, 0.784, 0.5183], ["Ga", 0.3876, 0.6905, 0.6039], ["N", 0.2849, 0.6458, 0.9235], ["Ga", 0.2502, 0.6735, 0.345], ["O", 0.7467, 0.3439, 0.2714], ["N", 0.3872, 0.6887, 0.2586], ["N", 0.9657, 0.0659, 0.7429], ["O", 0.9444, 0.1773, 0.297], ["Ga", 0.1738, 0.0021, 0.5096], ["O", 0.3435, 0.2845, 0.5875], ["O", 0.2072, 0.8273, 0.3466], ["Ga", 0.0297, 0.7838, 0.0105], ["O", 0.8143, 0.372, 0.6294], ["O", 0.0495, 0.7931, 0.1749], ["O", 0.9463, 0.3828, 0.4267], ["N", 0.652, 0.7212, 0.389], ["Ti", 0.4556, 0.5716, 0.1649], ["N", 0.7895, 0.536, 0.0419], ["O", 0.845, 0.0918, 0.4982], ["N", 0.6736, 0.4621, 0.8224], ["Ga", 0.1949, 0.5387, 0.5609], ["O", 0.3954, 0.0991, 0.285], ["O", 0.5438, 0.9126, 0.3328], ["Ga", 0.6418, 0.4299, 0.3571], ["O", 0.6993, 0.325, 0.0484], ["O", 0.2905, 0.5039, 0.1387], ["O", 0.7534, 0.5119, 0.4282], ["Ga", 0.8148, 0.9387, 0.0623], ["O", 0.8449, 0.6593, 0.2309], ["Ti", 0.1026, 0.9075, 0.2725], ["Ga", 0.4935, 0.7521, 0.3549], ["N", 0.3241, 0.7861, 0.7117], ["O", 0.6862, 0.7336, 0.6832], ["N", 0.5354, 0.1847, 0.9373], ["N", 0.1297, 0.2871, 0.7321]]}, "structure_after_r2scan": {"lattice_angstrom": [[11.648, 0.047, -0.04], [0.047, 11.765, 0.115], [-0.04, 0.115, 11.626]], "sites_fractional": [["Ga", 0.2939, 0.3129, 0.7379], ["O", 0.8978, 0.2592, 0.1097], ["O", 0.3306, 0.0215, 0.0172], ["O", 0.1139, 0.5871, 0.3011], ["Ga", 0.33, 0.9403, 0.6798], ["Ga", 0.193, 0.5497, 0.0147], ["O", 0.165, 0.4131, 0.9301], ["Ti", 0.8967, 0.924, 0.4844], ["Ga", 0.6514, 0.4658, 0.9769], ["Ga", 0.4975, 0.2575, 0.5462], ["Ti", 0.7249, 0.6975, 0.0773], ["O", 0.9369, 0.422, 0.858], ["N", 0.167, 0.986, 0.6765], ["O", 0.7557, 0.0449, 0.9613], ["O", 0.7068, 0.8544, 0.1453], ["Ga", 0.0955, 0.1408, 0.685], ["Ga", 0.2288, 0.2849, 0.4721], ["N", 0.1635, 0.0299, 0.1827], ["Ga", 0.2231, 0.7632, 0.8339], ["Ga", 0.4439, 0.3188, 0.9841], ["N", 0.0409, 0.6165, 0.0254], ["Ti", 0.0254, 0.9158, 0.7518], ["N", 0.5602, 0.1259, 0.4846], ["N", 0.3282, 0.593, 0.4781], ["N", 0.1211, 0.8805, 0.9149], ["O", 0.007, 0.5088, 0.6482], ["O", 0.1362, 0.3181, 0.2551], ["Ti", 0.0031, 0.6814, 0.6375], ["O", 0.5005, 0.4596, 0.0286], ["N", 0.0432, 0.9744, 0.4179], ["Ti", 0.8257, 0.3964, 0.1362], ["O", 0.5553, 0.2897, 0.6896], ["O", 0.9556, 0.8415, 0.6105], ["Ga", 0.1988, 0.2614, 0.9705], ["O", 0.6963, 0.1072, 0.1818], ["O", 0.9555, 0.4661, 0.2046], ["O", 0.5918, 0.6487, 0.1318], ["O", 0.6864, 0.0749, 0.7138], ["O", 0.8755, 0.648, 0.8035], ["Ga", 0.9934, 0.1355, 0.4348], ["Ti", 0.77, 0.7614, 0.8107], ["O", 0.7068, 0.924, 0.531], ["N", 0.0913, 0.15, 0.9944], ["Ti", 0.0158, 0.1351, 0.133], ["Ga", 0.4166, 0.4738, 0.4118], ["Ga", 0.9122, 0.5618, 0.9353], ["Ti", 0.4564, 0.0274, 0.4037], ["Ga", 0.8002, 0.3742, 0.7869], ["Ga", 0.4085, 0.0869, 0.8943], ["Ti", 0.8025, 0.6697, 0.3788], ["N", 0.129, 0.1678, 0.5134], ["O", 0.5437, 0.3972, 0.4879], ["O", 0.3022, 0.2053, 0.8583], ["O", 0.1224, 0.6772, 0.546], ["Ga", 0.697, 0.8703, 0.3006], ["O", 0.8884, 0.6407, 0.5156], ["N", 0.5115, 0.4832, 0.2805], ["Ga", 0.619, 0.1943, 0.7977], ["Ga", 0.8008, 0.1961, 0.2447], ["O", 0.4325, 0.0271, 0.7563], ["O", 0.6747, 0.7303, 0.9324], ["O", 0.2295, 0.4915, 0.7121], ["O", 0.9364, 0.0063, 0.1266], ["Ga", 0.6372, 0.7801, 0.5434], ["Ga", 0.546, 0.4438, 0.7337], ["O", 0.8523, 0.8966, 0.8051], ["Ga", 0.9999, 0.6312, 0.1872], ["Ga", 0.8257, 0.0664, 0.8146], ["N", 0.8455, 0.8444, 0.3669], ["O", 0.8718, 0.7943, 0.0104], ["O", 0.7718, 0.2263, 0.8367], ["O", 0.3383, 0.9895, 0.5084], ["Ti", 0.8783, 0.4706, 0.5346], ["O", 0.4568, 0.5701, 0.695], ["Ti", 0.0807, 0.4225, 0.7776], ["O", 0.4047, 0.3979, 0.8301], ["Ga", 0.6752, 0.1675, 0.0332], ["Ga", 0.2864, 0.3578, 0.2102], ["N", 0.3237, 0.2606, 0.0888], ["Ti", 0.0593, 0.4295, 0.3267], ["Ti", 0.6968, 0.0706, 0.5576], ["O", 0.1555, 0.4244, 0.467], ["O", 0.0756, 0.7366, 0.7649], ["Ga", 0.1665, 0.0022, 0.0066], ["O", 0.3387, 0.3386, 0.3634], ["Ga", 0.3482, 0.5524, 0.8134], ["Ga", 0.3092, 0.1052, 0.156], ["O", 0.4799, 0.7846, 0.5137], ["Ga", 0.3871, 0.6912, 0.6021], ["N", 0.2856, 0.6415, 0.9228], ["Ga", 0.2502, 0.6737, 0.342], ["O", 0.7487, 0.3437, 0.2748], ["N", 0.3853, 0.6916, 0.2526], ["N", 0.9673, 0.0663, 0.7429], ["O", 0.9463, 0.1733, 0.294], ["Ga", 0.1759, 0.0035, 0.5103], ["O", 0.3437, 0.2835, 0.5895], ["O", 0.2067, 0.826, 0.3487], ["Ga", 0.0309, 0.7817, 0.0083], ["O", 0.8128, 0.3729, 0.6293], ["O", 0.0513, 0.7905, 0.1727], ["O", 0.9468, 0.3839, 0.4287], ["N", 0.6511, 0.7264, 0.3855], ["Ti", 0.4538, 0.5728, 0.1634], ["N", 0.7881, 0.5352, 0.0408], ["O", 0.8458, 0.0922, 0.4956], ["N", 0.6725, 0.4618, 0.8211], ["Ga", 0.1962, 0.5395, 0.5603], ["O", 0.3883, 0.1035, 0.2919], ["O", 0.5412, 0.917, 0.3274], ["Ga", 0.6423, 0.4305, 0.3579], ["O", 0.6986, 0.3248, 0.0505], ["O", 0.2892, 0.5025, 0.1415], ["O", 0.7533, 0.5158, 0.4258], ["Ga", 0.8145, 0.9342, 0.0603], ["O", 0.845, 0.6595, 0.2288], ["Ti", 0.0999, 0.9049, 0.2728], ["Ga", 0.4913, 0.7559, 0.3493], ["N", 0.3253, 0.7855, 0.7106], ["O", 0.6845, 0.7399, 0.6831], ["N", 0.5356, 0.1845, 0.9393], ["N", 0.1277, 0.288, 0.7321]]}, "run_times": ["r²SCAN and HSE06 on the channel in our DFT code, 2 runs (3 to 12 atoms): 8 to 30 s each on 16 vCPUs (AMD EPYC, Intel Xeon).", "melt, quench and vibrations of the glass with PET-MAD, 6 runs (122 atoms): 1,941 to 3,144 s each on 4 vCPUs (AMD EPYC).", "r²SCAN relaxation of the glass in our DFT code, 6 runs (122 atoms): 311 to 630 s each on 16 vCPUs (AMD EPYC, Intel Xeon).", "levels of the glass in our DFT code, once with HSE06 and twice with dielectric-dependent PBE0, 6 runs (122 atoms): 480 to 1,030 s each on 16 vCPUs (AMD EPYC, Intel Xeon).", "melt and quench of the film with PET-MAD, 16 runs (143 atoms): 1,013 to 3,450 s each on 4 vCPUs (AMD EPYC, Intel Xeon).", "relaxation of the sheet on the film with PET-MAD and D3, 16 runs (179 atoms): 455 to 919 s each on 4 vCPUs (AMD EPYC).", "r²SCAN+rVV10 relaxation of the stack in our DFT code, 16 runs (179 atoms): 74 to 144 s each on 16 vCPUs (AMD EPYC, Intel Xeon)."]}